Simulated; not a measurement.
{"formula": "Mg(NH3)2Cl2", "space_group": "Imma", "property": "relaxed structure and formation energy", "method": {"name": "r²SCAN+rVV10", "program": "dft", "known_error": "On molecular and organic crystals with hydrogen in our tests, none with a Hubbard U, it put 14 formation energies 0.1 eV per atom below their measured enthalpies, and made volumes 5% too small, on average. Its competing phases and elements may have used any of our builds. Put on one zero, their energies agreed within 0.13 meV per atom in nine of ten, but about one magnetic run in fifty ended in another state."}, "notes": ["A learned potential took the relaxation's first steps, and DFT finished it. No distortion of lower symmetry was looked for, except any that an order of spins or orbitals brings, so the crystal may be unstable against one.", "The hull is built from a list of measured and predicted phases of these elements, in the same method. Most of those were relaxed by a learned potential and then loosely by DFT, which in a few left the potential's cell as it was.", "The formation energy leaves out zero-point energy, which matters with so much hydrogen, and in our tests those of compounds rich in N–H bonds lay 0.06 to 0.19 eV per atom below their measured enthalpies.", "A label such as H1 counts that element's sites, in the structure's order.", "The formation energy is relative to hcp Mg, N₂ molecules, H₂ molecules and Cl₂ molecules.", "The gap in r²SCAN+rVV10 is typically 20 to 30% too narrow, by our tests."], "values": {"formation_energy_eV_per_atom": -0.972, "energy_above_hull_meV_per_atom": 0, "cohesive_energy_eV_per_atom": 3.52, "band_gap_eV": 5.53, "gap_is_direct": true, "least_direct_gap_eV": 5.53, "density_g_per_cm3": 1.77, "volume_Å3_per_atom": 11.0, "magnetic_order": "none", "dimensions_of_bonding": 1, "is_polar": false, "nearest_neighbours_Å": {"N–H": 1.02, "Mg–N": 2.14, "H–Cl": 2.52}, "neighbours": {"Mg": "2 N at 2.14 Å (176° apart) and 4 Cl (2 at 2.53 and 2 at 2.56 Å) [MgN₂Cl₄ octahedron, angles 86 to 97°]", "N": "3 H at 1.02 Å and 1 Mg at 2.14 Å", "H1": "1 N at 1.02 Å, facing 2 Cl at 2.75 Å (N–H···Cl 136°)", "H2": "1 N at 1.02 Å, facing 1 Cl at 2.52 Å (N–H···Cl 154°)", "Cl": "2 H at 2.52 Å (bonded to other atoms) and 2 Mg at 2.53 and 2.56 Å (Mg–Cl–Mg 94°)"}, "shortest_distances_of_other_pairs_Å": {"Mg–Mg": 3.71}, "lowest_mixture_of_other_formulas": [{"formula": "NH4Cl", "space_group": "P-43m", "share_of_atoms": 0.545, "formation_energy_eV_per_atom": -0.706, "structure_is_from": "the Materials Project"}, {"formula": "Mg(NH2)2", "space_group": "I4_1/acd", "share_of_atoms": 0.318, "formation_energy_eV_per_atom": -0.614}, {"formula": "MgCl2", "space_group": "R-3m", "share_of_atoms": 0.136, "formation_energy_eV_per_atom": -2.229, "structure_is_from": "the Materials Project"}], "energy_above_that_mixture_meV_per_atom": -87}, "measured": ["Measured on MgCl2(NH3)2 (Cmmm): formation enthalpy -895.3 kJ/mol (single crystal).", "Measured on MgCl2(NH3)2 (Cmmm): formation enthalpy -895.3 kJ/mol, or -0.8436 eV/atom (single crystal)."], "structure": {"cell": {"a": 7.427, "b": 8.054, "c": 8.089}, "sites": [["Mg", "4e", 0, 0.25, 0.2452], ["N", "8h", 0, 0.0158, 0.7642], ["H", "8h", 0, 0.0728, 0.6518], ["H", "16j", 0.1083, 0.0618, 0.8267], ["Cl", "8i", 0.2423, 0.25, 0.4657]], "relaxed_in": "r²SCAN+rVV10", "before_relaxation": {"source": "a calculated one from the Materials Project", "space_group": "Imma", "cell": {"a": 7.522, "b": 8.217, "c": 8.231}, "sites": [["Mg", "4e", 0, 0.25, 0.2469], ["N", "8h", 0, 0.0135, 0.7637], ["H", "8h", 0, 0.0711, 0.6533], ["H", "16j", 0.1079, 0.0578, 0.8263], ["Cl", "8i", 0.2437, 0.25, 0.4652]]}}, "notes_on_the_results": {"notes": ["Through its 2 N and 4 Cl, Mg shares edges with 2 Mg.", "The strongest bonds, judged by their lengths, form chains, and the shortest contact between those is H–Cl at 2.52 Å. Between atoms other than H it is N–Cl at 3.46 Å.", "Learned potentials relaxed some other structures of this formula and put them higher, and DFT didn't calculate them, so one may still be lower. The nearest is in space group C2, and is estimated to lie about 5 meV per atom higher.", "The relaxed crystal is itself among the listed phases, one from the Materials Project, and the Materials Project or the COD lists a sample in its space group.", "No moments survive from a start with parallel spins.", "The band gap is direct, at Γ."]}, "run_times": {"relaxation_and_ground_state": ["r²SCAN+rVV10 single point (22 atoms, 32 k-points, spin-polarised): 11 s on 4 vCPUs (AMD EPYC).", "r²SCAN+rVV10 relaxation, 2 runs (22 atoms): 8 s (192 k-points, 2 steps) and 9 s (32 k-points, 9 steps) on 16 vCPUs (AMD EPYC).", "r²SCAN+rVV10 single point with band energies (22 atoms, 45 k-points, bands at 51 k-points): 6 s on 16 vCPUs (AMD EPYC).", "r²SCAN+rVV10 single point with band energies (22 atoms, 45 k-points, bands at 4 k-points): 9 s on 4 vCPUs (AMD EPYC).", "Together these used 7.5 vCPU-minutes."]}}